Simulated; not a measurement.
{"formula": "CsSr(N3)3", "space_group": "C2/c", "property": "refractive index and optical absorption", "method": {"name": "r²SCAN by independent particles, moved to HSE06's gap, without excitons, local fields, phonons or spin–orbit coupling", "program": "dft", "known_error": "In our tests on 54 crystals with direct gaps over 1.2 eV, it missed the refractive index measured below the gap by 3% on average, while Abbe numbers were about a quarter too high, and absorption near the edge was often only half the measured."}, "notes": ["Local fields, which are strong in a molecule or a molecular ion, would lower the index most along its bonds, and can halve the birefringence.", "The remaining notes are on the crystal's structure and ground state.", "r²SCAN makes azides too stable beside N₂. So an azide can seem stable though the real one would release energy by giving off N₂.", "The gap in r²SCAN is typically 20 to 30% too narrow, by our tests."], "structure": {"cell": {"a": 9.162, "b": 10.19, "c": 9.04, "beta": 120.03}, "sites": [["Cs", "4e", 0, 0.2971, 0.25], ["Sr", "4e", 0, 0.7393, 0.25], ["N", "4a", 0, 0, 0], ["N", "8f", 0.0603, 0.1039, 0.5486], ["N", "8f", 0.1742, 0.4149, 0.6516], ["N", "8f", 0.1964, 0.4854, 0.102], ["N", "8f", 0.2181, 0.3842, 0.053]], "relaxed_in": "r²SCAN", "starting_structure": "a measured one from the Crystallography Open Database"}, "values": {"refractive_index_at_long_wavelengths": 1.83, "electronic_permittivity": 3.36, "refractive_index_at_589_nm": 1.88, "refractive_index_at_589_nm_by_polarisation": {"at 45° from a": 1.6, "at 15° from c": 1.71, "along b": 2.26}, "birefringence_at_long_wavelengths": 0.598, "birefringence_at_589_nm": 0.656, "abbe_number": 26, "onset_of_direct_absorption_at_1_per_μm_eV": 5.36, "onset_above_band_gap_eV": 0.27, "onset_of_direct_absorption_at_10_per_μm_eV": 5.43, "direct_absorption_at_589_nm_per_μm": 0, "efficiency_of_an_ideal_solar_cell_0.5_μm_thick_by_direct_absorption_percent": 0.0}, "ground_state": {"method": "r²SCAN", "program": "dft", "energy_above_hull_meV_per_atom": 36, "magnetic_order": "none"}, "notes_on_the_results": {"notes": ["Every transition is moved up by 0.86 eV, which makes the least direct gap 5.19 eV, as in HSE06. The band gap in HSE06 is 5.10 eV, and without phonons nothing is absorbed between the two.", "The transition across r²SCAN's least direct gap, at Γ, is weak: its Kane energy 2|p|²/m is 0.04 eV, as a mean over polarisations. That is summed over the 2 transitions within about 0.03 eV of the lowest. The first transition at that point whose mean Kane energy is 1 eV or more lies 0.95 eV higher.", "Some polarisation reaches 1 per μm at 5.34 eV, and at 5.42 eV all of them do, a spread of 0.08 eV. The first polarisation lies along b and the last at 41° from a, 90° apart.", "Up to 12 eV, the mean ε₂, smoothed, has peaks of 11 at 6.9 eV and 0.96 at 9.8 eV.", "The onsets share the error of HSE06's gap. In our tests on crystals other than halides to which it gave 4 to 6 eV, HSE06 missed 14 measured band gaps by 0.4 eV on average, nearly always too narrow, and 28 edges of absorption by as much, either way."]}, "run_times": {"this_property": ["HSE06 single point with band energies (22 atoms, 18 k-points, bands at 5 k-points): 24 s on 16 vCPUs (AMD EPYC).", "r²SCAN single point with independent-particle optics, 2 runs (22 atoms, 45 k-points): 22 s (1 k-point for the optics, 51 empty bands) and 9.3 min (85 empty bands) on 4 vCPUs (AMD EPYC).", "Together these used 45 vCPU-minutes."]}}